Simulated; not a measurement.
{"formula": "Cu3SbSe4", "space_group": "I-42m", "property": "relaxed structure and ground state", "method": {"name": "r²SCAN0", "program": "dft", "in_general": "The crystal is relaxed with density functional theory in a plane-wave PAW code, using r²SCAN0, a hybrid of r²SCAN with a quarter of exact exchange, with spin. DFT starts from a learned potential's guess (PET-MAD or PET-OMat) where that lies near the starting structure, and from the starting structure too where the guess goes far. A few collinear magnetic orders are tried wherever a moment survives, and the relaxation keeps the starting symmetry unless such an order lowers it. All this is at 0 K, for perfectly ordered crystals, without zero-point energy, spin–orbit coupling, a Hubbard U or long-range dispersion forces. Here r²SCAN relaxes each crystal first and searches its magnetic orders. r²SCAN0 then relaxes it again on a coarser k-mesh, and its energy is corrected to the usual mesh by the change that r²SCAN shows between the two. In HSE06, where we tested it, that leaves an error of about 2 meV per atom in an insulator, and up to 20 in a metal. Where both functionals give a crystal no moments and a gap of over 0.15 eV, and r²SCAN shows that the coarser mesh displaces its structure, that is corrected in the same way."}, "structure": {"cell": {"a": 5.653, "c": 11.281}, "sites": [["Cu", "2a", 0, 0, 0], ["Cu", "4d", 0, 0.5, 0.25], ["Sb", "2b", 0, 0, 0.5], ["Se", "8i", 0.2437, 0.2437, 0.1302]], "relaxed_in": "r²SCAN0", "starting_structure": "a measured one from the Crystallography Open Database", "before_relaxation": {"space_group": "I-42m", "cell": {"a": 5.661, "c": 11.28}, "sites": [["Cu", "2a", 0, 0, 0], ["Cu", "4d", 0, 0.5, 0.25], ["Sb", "2b", 0, 0, 0.5], ["Se", "8i", 0.2421, 0.2421, 0.1313]]}}, "values": {"volume_Å3_per_atom": 22.53, "density_g_per_cm3": 5.79, "formation_energy_eV_per_atom": -0.341, "band_gap_eV": 1.13, "least_direct_gap_eV": 1.13, "magnetic_order": "none"}, "measured": ["Measured at an unlisted temperature: a = 5.661 Å and c = 11.280 Å (Zeitschrift für Kristallographie 209, 685, 1994; COD 8104120). The relaxed volume is 0.3% smaller. In the measured cell, the relaxed fractional coordinates put every atom within 0.02 Å of its measured place."], "notes_on_the_results": {"notes": ["Relaxed Cu₃SbSe₄: space group I-42m, 8 atoms in the primitive cell, 22.53 Å³ per atom, 5.79 g/cm³", "Neighbours: Cu1 has 4 Se at 2.44 Å [CuSe₄ tetrahedron]. Cu2 has 4 Se at 2.41 Å [CuSe₄ tetrahedron]. Sb has 4 Se at 2.52 Å [SbSe₄ tetrahedron]. Se has 3 Cu (2 at 2.41 and 1 at 2.44 Å) and 1 Sb at 2.52 Å. The shortest Cu–Cu distance is 3.99 Å and Cu–Sb 3.99 Å.", "Formation energy: −0.341 eV per atom, from fcc Cu (space group Fm-3m), rhombohedral Sb (space group R-3m) and trigonal Se (space group P3_121).", "Magnetism: no moments. No lower state with moments came from a search in r²SCAN, or from a start with high spins in r²SCAN0.", "r²SCAN had relaxed the crystal to 22.63 Å³ per atom.", "Band gap (r²SCAN0): 1.13 eV, direct, at Γ. On this structure r²SCAN has no gap."]}, "run_times": {"this_calculation": ["r²SCAN single point, 7 runs (8 atoms): from 10 s (75 k-points) to 88 s (200 k-points, spin-polarised, light settings) on 4 vCPUs, summing to 3.9 min.", "r²SCAN relaxation (8 atoms, 200 k-points, 3 steps): 30 s on 4 vCPUs (AMD EPYC).", "r²SCAN0 single point, 5 runs (8 atoms, 75 k-points): from 27 s to 3.1 min (spin-polarised) on 16 vCPUs, summing to 8.1 min.", "PBEsol+U single point (8 atoms, 16 k-points, spin-polarised): 7 s on 4 vCPUs (Intel Xeon).", "r²SCAN0 relaxation (8 atoms, 75 k-points, 5 steps): 3.1 min on 16 vCPUs (AMD EPYC).", "r²SCAN single point with band energies, 3 runs (8 atoms, 245 k-points): from 25 s (bands at 17 k-points) to 66 s (bands at 114 k-points) on 4 vCPUs (Intel Xeon), summing to 1.9 min.", "r²SCAN single point with band energies (8 atoms, 245 k-points, bands at 392 k-points): 39 s on 16 vCPUs (Intel Xeon).", "r²SCAN0 single point with band energies (8 atoms, 75 k-points, bands at 1 k-point): 60 s on 16 vCPUs (AMD EPYC).", "Together these used 3.8 vCPU-hours."]}}